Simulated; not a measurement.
{"formula": "Rh2MoGa", "space_group": "P4/mmm", "property": "optical response and colour of a metal", "method": {"name": "r²SCAN", "program": "dft", "known_error": "In our tests on 21 metals, its reflectance near 633 nm missed the measured one by 4 percentage points in the median, but by 19 to 28 in copper, TiN and AuAl₂, and in an earlier test by 38 in VN."}, "notes": ["The spectrum is that of independent particles, without local fields or spin–orbit coupling. The free electrons' damping isn't calculated, but taken as 0.1 eV. The transitions between bands are smeared by 0.1 eV, and their lifetimes, which would smooth peaks and dips, are left out.", "A reflectance is a flat surface's at normal incidence, and the colour is that of its mirror reflection in daylight. They and ε are means over polarisations. The film is free-standing and has that mean ε, and the sunlight is AM1.5G. The sphere is far smaller than the wavelength, and a value for a range is a mean over photon energy. The dip is the lowest clear local minimum from 390 to 750 nm, and its place is only rough.", "The lowest plasmon is taken as the first energy at which ε₁ rises through zero with an ε₂ under 2, or under 5 if that zero is sharp. The strongest peak of energy loss can lie far higher. Over 8 eV ε₁ often grazes zero, so the plasmon can be many eV wide, and another zero could have counted. Its energy hasn't been tested against measurement."], "structure": {"cell": {"a": 2.816, "c": 7.055}, "sites": [["Rh", "2g", 0, 0, 0.265], ["Mo", "1c", 0.5, 0.5, 0], ["Ga", "1d", 0.5, 0.5, 0.5]], "relaxed_in": "r²SCAN", "starting_structure": "a calculated one from the Alexandria database"}, "values": {"unscreened_plasma_energy_of_free_electrons_eV": 5.39, "polarisation_of_plasmon_and_onset": "none, as they are those of the mean ε", "lowest_plasmon_eV": 13.16, "interband_onset_eV": null, "reflectance_percent": {"450 nm": 56, "550 nm": 62, "633 nm": 61, "650 nm": 61}, "permittivity_at_633_nm": {"ε1": 3.8, "ε2": 34}, "dip_in_reflectance": {"wavelength_nm": 440, "reflectance_percent": 55}, "interband_ε2": {"0.5 eV": 32, "0.75 eV": 33, "1 eV": 36, "1.25 eV": 36, "1.5 eV": 41, "2 eV": 34, "3 eV": 23, "5 eV": 9.3}, "colour_CIELAB": {"L*": 83, "a*": -2, "b*": 4, "C*": 5}, "sunlight_absorbed_by_an_opaque_piece_percent": 38, "daylight_through_a_10_nm_film_percent": 13, "width_of_hyperbolic_range_eV": 0.0, "absorption_of_a_small_sphere_in_water_um2_per_um3": {"400 to 700 nm": 9.8, "700 to 1350 nm": 3.4}, "mean_interband_ε2_from_800_to_2500_nm": 36}, "ground_state": {"method": "r²SCAN", "program": "dft", "energy_above_hull_meV_per_atom": 0, "magnetic_order": "none"}, "notes_on_the_results": {"notes": ["The mean ε₁ first rises through zero at 0.89 eV, but with an ε₂ of 42 that is too damped to count as a plasmon. The lowest zero that is sharp, or has little loss, is the plasmon at 13.16 eV.", "Up to 8 eV, the mean ε₂ of the transitions between bands has a local peak of 40 at 1.5 eV. It is already over 1 at 0.3 eV, the lowest energy that is looked at, so no onset is given. A clear window, in which it stays under 1 just above the plasmon, is looked for only where the plasmon lies under 5 eV.", "At 633 nm, by axis, ε is 6.4 + 37i across c and −1.5 + 29i along c.", "The absorption of a small sphere of it in water has no strong, clear peak between 0.5 and 5 eV, but rises to 55 μm² per μm³ by 5 eV. The sphere's plasmon needs ε₁ near −3.5 and a small ε₂.", "From 2.70 eV to 3.52 eV, ε₁ is negative for one polarisation and positive for another, and that is the widest of several such stretches. But to count as hyperbolic it has to be larger in size than ε₂ in both, and no such range is 0.05 eV wide. Within that stretch it comes nearest at 3.12 eV, where ε is −5.0 + 22i across c and 4.8 + 22i along c."]}, "run_times": {"this_property": ["r²SCAN single point with independent-particle optics (4 atoms, 1,014 k-points, 507-point k-mesh for the optics, 66 bands, k·p interpolation between the k-points): 43 s on 4 vCPUs (AMD EPYC)."]}}